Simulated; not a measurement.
{"formula": "Ti3In", "space_group": "P6_3/mmc", "property": "relaxed structure and formation energy", "method": {"name": "r²SCAN", "program": "dft", "known_error": "On alloys and other crystals with few anions or none in our tests, it missed measured formation enthalpies by 0.05 eV per atom and volumes by 1.5% on average."}, "notes": ["A learned potential took the relaxation's first steps, and DFT finished it. No distortion of lower symmetry was looked for, except any that an order of spins or orbitals brings, so the crystal may be unstable against one.", "The hull is built from a list of measured and predicted phases of these elements, in the same method. Most of those were relaxed by a learned potential and then loosely by DFT, which in a few left the potential's cell as it was.", "In our tests the cohesive energies of 22 transition metals missed by 0.4 eV per atom on average, and a compound carries its elements' errors in proportion.", "The states at the Fermi level are averaged over about 0.1 eV.", "The formation energy is relative to ω-Ti (lower in r²SCAN than its usual form) and tetragonal In.", "A real form can lie above another if it is made at high pressure or temperature. DFT can also misrank two forms, as r²SCAN puts rutile above anatase, and hcp Co above bcc."], "structure": {"cell": {"a": 5.9, "c": 4.771}, "sites": [["Ti", "6h", 0.8345, 0.669, 0.25], ["In", "2c", "1/3", "2/3", 0.25]], "relaxed_in": "r²SCAN", "before_relaxation": {"source": "a calculated one from the Materials Project", "space_group": "P6_3/mmc", "cell": {"a": 5.903, "c": 4.774}, "sites": [["Ti", "6h", 0.8348, 0.6696, 0.25], ["In", "2c", "1/3", "2/3", 0.25]]}}, "values": {"formation_energy_eV_per_atom": -0.177, "energy_above_hull_meV_per_atom": 20, "cohesive_energy_eV_per_atom": 4.29, "band_gap_eV": 0.0, "states_at_fermi_level_per_eV_per_atom": 0.68, "unenhanced_sommerfeld_coefficient_mJ_per_K2_per_mol_of_atoms": 1.6, "density_g_per_cm3": 5.97, "volume_Å3_per_atom": 17.98, "magnetic_order": "none", "list_of_orders": [{"order": "no moments", "energy_meV_per_magnetic_atom": 0}, {"order": "parallel spins (0.8 μB on Ti)", "energy_meV_per_magnetic_atom": 66}], "dimensions_of_bonding": 3, "is_polar": false, "nearest_neighbours_Å": {"Ti–Ti": 2.92, "Ti–In": 2.94}, "neighbours": {"Ti": "8 Ti (4 at 2.92, 2 at 2.93 and 2 at 2.97 Å) and 4 In (2 at 2.94 and 2 at 2.95 Å) [anticuboctahedron]", "In": "12 Ti (6 at 2.94 and 6 at 2.95 Å) [anticuboctahedron]"}, "lowest_mixture_of_other_formulas": [{"formula": "Ti5In", "space_group": "Cmmm", "share_of_atoms": 0.5, "formation_energy_eV_per_atom": -0.124, "structure_is_from": "Alexandria"}, {"formula": "Ti2In", "space_group": "P-3m1", "share_of_atoms": 0.5, "formation_energy_eV_per_atom": -0.217, "structure_is_by_analogy": true}], "energy_above_that_mixture_meV_per_atom": -7}, "notes_on_the_results": {"notes": ["The crystal lies 20 meV per atom above another structure of this formula, one from the Materials Project in space group I4/mmm. That structure has a formation energy of −0.197 eV per atom and 18.2 Å³ per atom, and is listed with 4 atoms in its primitive cell. On its own mesh of k-points, that structure's gap is zero in r²SCAN (a full calculation may find another magnetic order).", "The relaxed crystal is itself among the listed phases, one from the Materials Project, and the Materials Project or the COD lists a sample in its space group.", "This is the lowest state found from two collinear starts. The list's distances and energies, per Ti, are from rougher runs with fewer k-points, on the structure relaxed from parallel spins."]}, "run_times": {"relaxation_and_ground_state": ["r²SCAN single point, 5 runs (8 atoms): from 5 s (288 k-points, light settings) to 17 s (891 k-points) on 4 vCPUs, summing to 50 s.", "r²SCAN relaxation, 2 runs (8 atoms, 392 k-points, spin-polarised): 18 s (4 steps) and 31 s (6 steps) on 16 vCPUs (AMD EPYC).", "r²SCAN single point with band energies (8 atoms, 392 k-points, bands at 148 k-points): 11 s on 4 vCPUs (AMD EPYC).", "Together these used 17 vCPU-minutes."]}}